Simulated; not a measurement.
{"formula": "KNaZnP2O7", "space_group": "P2_1/c", "property": "relaxed structure and formation energy", "method": {"name": "r²SCAN", "program": "dft", "known_error": "On oxides and halides in our tests, it missed measured formation enthalpies by 0.07 eV per atom and volumes by 1% on average. Its competing phases and elements may have used any of our builds. Put on one zero, their energies agreed within 0.13 meV per atom in nine of ten, but about one magnetic run in fifty ended in another state."}, "notes": ["A learned potential took the relaxation's first steps, and DFT finished it. No distortion of lower symmetry was looked for, except any that an order of spins or orbitals brings, so the crystal may be unstable against one.", "The hull is built from a list of measured and predicted phases of these elements, in the same method. Most of those were relaxed by a learned potential and then loosely by DFT, which in a few left the potential's cell as it was.", "A label such as P1 counts that element's sites, in the structure's order.", "Our list of phases has no other structure of this formula, so none was compared.", "The gap in r²SCAN is typically 20 to 30% too narrow, by our tests."], "structure": {"cell": {"a": 7.431, "b": 7.278, "c": 14.47, "beta": 120.21}, "sites": [["K", "4e", 0.0056, 0.206, 0.1018], ["Na", "4e", 0.486, 0.5247, 0.6125], ["Zn", "4e", 0.4489, 0.0198, 0.6205], ["P", "4e", 0.2254, 0.2137, 0.3993], ["P", "4e", 0.2286, 0.7179, 0.2046], ["O", "4e", 0.0089, 0.7052, 0.2028], ["O", "4e", 0.2122, 0.642, 0.6246], ["O", "4e", 0.2398, 0.0541, 0.4714], ["O", "4e", 0.2636, 0.0986, 0.9487], ["O", "4e", 0.2745, 0.5213, 0.1839], ["O", "4e", 0.3585, 0.1817, 0.3471], ["O", "4e", 0.3815, 0.7366, 0.822]], "relaxed_in": "r²SCAN", "before_relaxation": {"source": "a calculated one from the Materials Project", "space_group": "P2_1/c", "cell": {"a": 7.547, "b": 7.373, "c": 14.83, "beta": 120.55}, "sites": [["K", "4e", 0.003, 0.2074, 0.103], ["Na", "4e", 0.4846, 0.5232, 0.6124], ["Zn", "4e", 0.4517, 0.0197, 0.6212], ["P", "4e", 0.2262, 0.2145, 0.401], ["P", "4e", 0.2275, 0.7186, 0.2028], ["O", "4e", 0.0081, 0.7033, 0.2001], ["O", "4e", 0.2113, 0.6405, 0.6248], ["O", "4e", 0.2426, 0.0561, 0.4727], ["O", "4e", 0.2632, 0.0979, 0.9486], ["O", "4e", 0.2749, 0.5234, 0.1823], ["O", "4e", 0.3577, 0.1832, 0.3492], ["O", "4e", 0.3785, 0.737, 0.8193]]}}, "values": {"formation_energy_eV_per_atom": -2.367, "energy_above_hull_meV_per_atom": 0, "cohesive_energy_eV_per_atom": 4.87, "band_gap_eV": 5.02, "gap_is_direct": false, "least_direct_gap_eV": 5.13, "density_g_per_cm3": 2.96, "volume_Å3_per_atom": 14.09, "magnetic_order": "none", "dimensions_of_bonding": 3, "is_polar": false, "nearest_neighbours_Å": {"P–O": 1.5, "Zn–O": 1.93, "Na–O": 2.28, "K–O": 2.82}, "neighbours": {"K": "7 O at 2.82 to 3.18 Å [3 more O at 3.59 to 3.67 Å]", "Na": "6 O at 2.28 to 2.58 Å", "Zn": "4 O (2 at 1.93, 1 at 1.94 and 1 at 1.95 Å) [ZnO₄ tetrahedron, angles 101 to 117°]", "P1 and P2": "4 O at 1.50 to 1.62 Å", "O1": "2 P at 1.62 Å (129° apart) and 1 K at 2.88 Å", "O2": "1 P at 1.50 Å, 1 Na at 2.29 Å and 2 K at 2.87 and 2.89 Å", "O3": "1 P at 1.53 Å, 1 Zn at 1.94 Å (P–O–Zn 127°) and 1 K at 2.99 Å", "O4": "1 P at 1.50 Å, 2 Na at 2.28 and 2.49 Å and 1 K at 2.82 Å", "O5 and O6": "1 P at 1.53 Å, 1 Zn at 1.93 to 1.95 Å (P–O–Zn 120 to 125°), 1 Na at 2.36 to 2.58 Å and 1 K at 2.88 to 3.18 Å", "O7": "1 P at 1.53 Å, 1 Zn at 1.93 Å (P–O–Zn 128°) and 1 Na at 2.31 Å"}, "shortest_distances_of_other_pairs_Å": {"Na–Na": 3.38, "Na–Zn": 3.62, "K–Na": 3.65, "K–Zn": 3.74, "Zn–Zn": 3.93}, "lowest_mixture_of_other_formulas": [{"formula": "K2ZnP2O7", "space_group": "P4_2/mnm", "share_of_atoms": 0.5, "formation_energy_eV_per_atom": -2.386, "structure_is_from": "the Materials Project"}, {"formula": "Na2ZnP2O7", "space_group": "P2_1/c", "share_of_atoms": 0.5, "formation_energy_eV_per_atom": -2.342, "structure_is_from": "the Materials Project"}], "energy_above_that_mixture_meV_per_atom": -3}, "notes_on_the_results": {"notes": ["Through its 6 O, Na shares edges with 1 Na and 2 P, and corners with 3 Zn and 2 P. Through its 4 O, Zn shares corners with 3 Na and 4 P. Through its 4 O, each P shares an edge with 1 Na, and corners with 1 Na, 2 Zn and 1 P (P–O–P 129°). That count leaves out K.", "The formation energy is relative to bcc K, bcc Na, hcp Zn, black P (measured enthalpies usually start from red P or else from white P, which lies higher) and O₂ molecules.", "The relaxed crystal is itself among the listed phases, one from the Materials Project, and the Materials Project or the COD lists a sample in its space group.", "No moments survive from a start with parallel spins.", "The band gap is indirect, from the zone-boundary point k = (0.5, 0.5, 0) to Γ. The least direct gap lies at Γ. Here k is in the reciprocal axes of the conventional cell."]}, "run_times": {"relaxation_and_ground_state": ["The learned potential PET-MAD, first guess at the structure, which DFT may not use (48 atoms): 21 s on 4 vCPUs (AMD EPYC).", "r²SCAN single point, 2 runs (48 atoms): 18 s (18 k-points, spin-polarised) and 20 s (60 k-points) on 16 vCPUs (AMD EPYC).", "r²SCAN relaxation (48 atoms, 18 k-points, 6 steps): 23 s on 16 vCPUs (AMD EPYC).", "r²SCAN single point with band energies, 2 runs (48 atoms, 18 k-points): 10 s (bands at 11 k-points) and 40 s (bands at 67 k-points) on 16 vCPUs (AMD EPYC).", "Together these used 31 vCPU-minutes."]}}